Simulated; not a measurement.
{"formula": "C7H5FN2S", "space_group": "P2_1/c", "property": "effective masses", "method": {"name": "r²SCAN+rVV10 without spin–orbit coupling or phonons, as the bare bands' conductivity masses, averaged over each edge's carriers at 300 K", "program": "The DFT code and BoltzTraP2 26.3.1"}, "notes": ["A carrier's mass is the harmonic mean over directions.", "The distance to the next band is the least at one k-point, among the states within 0.1 eV of the edge.", "A density-of-states mass gives the effective density of states at 300 K, and can lie under the conductivity mass where a band isn't parabolic.", "Values are capped at 50 mₑ. A heavier mass is only rough, and the interpolation's noise can make it far too light.", "Coordinates of k are in the reciprocal axes of the conventional cell.", "The remaining notes are on the crystal's structure and ground state.", "In a crystal of molecules, the gap in r²SCAN+rVV10 was typically 35 to 45% narrower than by G₀W₀ in our tests."], "caution": "Some of these results are doubtful; see the notes after them.", "values": {"electron_mass_mₑ": 20, "electron_masses_by_direction_mₑ": {"along c": 11, "along b": 20, "normal to the bc plane": "over 50"}, "electron_density_of_states_mass_mₑ": 15, "effective_density_of_conduction_states_at_300_K_per_cm3": 1.5e+21, "conduction_bottom_at": "near k = (0.5, 0.39, 0)", "distance_to_the_next_conduction_band_eV": 0.0, "hole_mass_mₑ": 4.6, "hole_masses_by_direction_mₑ": {"along b": 2.2, "at 11° from a": 5.9, "at 11° from the normal to the ab plane": 31}, "hole_density_of_states_mass_mₑ": 4.9, "effective_density_of_valence_states_at_300_K_per_cm3": 2.8e+20, "valence_top_at": "zone-boundary point k = (0.5, 0, 0)", "distance_to_the_next_valence_band_eV": 0.0}, "structure": {"cell": {"a": 14.822, "b": 3.831, "c": 11.622, "beta": 92.26}, "sites": [["C", "4e", 0.0906, 0.17, 0.1281], ["C", "4e", 0.2163, 0.5388, 0.5578], ["C", "4e", 0.254, 0.102, 0.1611], ["C", "4e", 0.2727, 0.7052, 0.4818], ["C", "4e", 0.3454, 0.078, 0.1907], ["C", "4e", 0.3645, 0.7296, 0.5092], ["C", "4e", 0.3982, 0.59, 0.6123], ["H", "4e", 0.0138, 0.5686, 0.806], ["H", "4e", 0.0431, 0.6724, 0.4256], ["H", "4e", 0.2444, 0.6814, 0.9031], ["H", "4e", 0.3753, 0.1876, 0.2691], ["H", "4e", 0.4102, 0.6407, 0.9527], ["N", "4e", 0.0019, 0.2318, 0.1416], ["N", "4e", 0.1239, 0.0024, 0.042], ["S", "4e", 0.1693, 0.2075, 0.739], ["F", "4e", 0.4877, 0.6221, 0.638]], "relaxed_in": "r²SCAN+rVV10", "starting_structure": "a measured one from the Crystallography Open Database"}, "ground_state": {"method": "r²SCAN+rVV10", "program": "dft", "energy_above_hull_meV_per_atom": 244, "magnetic_order": "none"}, "notes_on_the_results": {"notes": ["Electrons, whose edge lies at a point near k = (0.5, 0.39, 0): 10.7 mₑ along c, 20.3 along b and 97 normal to the bc plane, with a harmonic mean of 19.6. Their density-of-states mass, with all bands and valleys, is 15.3 mₑ. At the edge's own wavevector, the next band lies 0.04 eV higher. Among the states within 0.1 eV of the edge, that vertical distance falls to zero.", "HSE06 puts the conduction bottom near k = (0, 0.2, 0), so the electrons' masses may differ from these.", "The remaining notes are on the crystal's structure and ground state.", "Its volume ends 6% smaller than in the measured structure from which it began. The calculation leaves out thermal and zero-point expansion."], "on_the_method": {"known_error": "We have no test on crystals of molecules or on bands as narrow as its electrons' and holes', whose masses depend strongly on the functional, and whose real carriers often hop as small polarons."}}, "run_times": {"this_property": ["r²SCAN+rVV10 single point with band energies, 6 runs (64 atoms, 18 k-points): from 15 s (bands at 1 k-point) to 1.9 min (bands at 320 k-points) on 16 vCPUs, summing to 4.5 min.", "BoltzTraP2, band interpolation and Boltzmann transport (64 atoms, 12 bands, 267 irreducible k-points): 3 s on 4 vCPUs (AMD EPYC).", "Together these used 73 vCPU-minutes."]}}